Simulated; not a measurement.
{"formula": "Cu2FeAlO4", "space_group": "P-3m1", "property": "band gap", "method": {"name": "HSE06, without phonons or spin–orbit coupling", "program": "dft", "known_error": "In our tests on 44 magnetic insulators of 3d metals, HSE06 missed the measured gap, mostly an edge of absorption, by 0.7 eV on average, and was usually too wide."}, "notes": ["Whether the gap is direct is judged in the zone of the magnetic cell, which is 4 times as large as the crystal's primitive cell and folds its bands.", "The remaining notes are on the crystal's structure and ground state.", "r²SCAN binds monovalent Cu in oxides too weakly against divalent Cu and the metal, by about 0.1 eV for each Cu atom in our test against measurement. So it makes Cu₂O unstable against CuO and Cu, though the real one is stable.", "r²SCAN+U can choose the wrong magnetic order, or give one to a crystal that really has none."], "caution": "The crystal's structure or ground state is in some doubt; see the notes after the results.", "values": {"band_gap_eV": 1.72, "gap_type": "indirect", "least_direct_gap_eV": 1.88, "sizes_of_the_largest_moments_within_atomic_spheres_μB": {"Fe": 4.01, "O": 0.28}}, "structure": {"cell": {"a": 2.933, "c": 11.41}, "sites": [["Cu", "2d", "1/3", "2/3", 0.2546], ["Fe", "1a", 0, 0, 0], ["Al", "1b", 0, 0, 0.5], ["O", "2d", "1/3", "2/3", 0.0943], ["O", "2d", "1/3", "2/3", 0.4176]], "relaxed_in": "r²SCAN+U (U = 2.5 eV on Fe)", "starting_structure": "a calculated one from the Open Quantum Materials Database"}, "ground_state": {"method": "r²SCAN+U", "program": "dft", "energy_above_hull_meV_per_atom": 28, "band_gap_eV": 0.93, "magnetic_order": "antiferromagnetic"}, "notes_on_the_results": {"notes": ["The remaining notes are on the crystal's structure and ground state.", "A non-collinear magnetic order, of which none was calculated, is likely to be lower."]}, "run_times": {"this_property": ["HSE06 single point with band energies (32 atoms, 24 k-points, bands at 10 k-points, spin-polarised): 1.7 min on 16 vCPUs (AMD EPYC)."]}}